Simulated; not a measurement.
{"series": "Ions by the loss of O2CH from In(O2CH)ₙ, in the gas", "what_changes": "the number of O2CH ligands, n", "about": "These values are gathered from the members' own records, and the series may have further members that aren't given here. A pair of members is compared in the methods that have both. The methods disagree on it if two put it in opposite orders, each by more than any stated margin, and it's otherwise too close to tell if one is within that margin. Signs are counted likewise. A percentage is null where the mean size is within the margin. Agreement between methods doesn't show that they're right.", "quantities": [{"quantity": "the threshold at 0 K of dissociative attachment, with the electron on what is lost, in eV", "methods_and_checks": ["A threshold is the least energy that an electron has to bring for the parts at rest, with no barrier or resonance calculated, and a negative one means that the step gives out energy. Single points in PySCF, in a triple-zeta basis with diffuse functions (quadruple zeta for CCSD(T)), on ωB97X-D3(BJ) structures, with a shared spin–orbit shift and, unless the value is vertical, zero-point energy. A member may never have been made. Each ion has the lowest form that any start reached. Other isomers weren't searched for, and may lie lower. Thresholds of attachment aren't checked against measurements."], "members": [{"member": "e⁻ + In(O2CH) → In + O2CH⁻", "ωB97M-V": 1.01, "PBE0-D3(BJ)": 0.96, "r²SCAN-D4": 1.04, "B2GP-PLYP-D3(BJ)": 1.05, "CCSD(T)": 1.03}, {"member": "e⁻ + In(O2CH)2 → In(O2CH) + O2CH⁻", "ωB97M-V": -1.27, "PBE0-D3(BJ)": -1.26, "r²SCAN-D4": -1.06, "B2GP-PLYP-D3(BJ)": -1.36, "CCSD(T)": -1.29}, {"member": "e⁻ + In(O2CH)3 → In(O2CH)2 + O2CH⁻", "ωB97M-V": 0.72, "PBE0-D3(BJ)": 0.59, "r²SCAN-D4": 0.64, "B2GP-PLYP-D3(BJ)": 0.69}], "agreement": {"margin": 0.05, "all methods": {"on_each_member's_sign": {"agree": 3, "disagree": 0}, "on_each_pair's_order": {"agree": 3, "disagree": 0}}, "PBE0-D3(BJ) against ωB97M-V": {"on_each_member's_sign": {"agree": 3, "disagree": 0}, "on_each_pair's_order": {"agree": 3, "disagree": 0}, "mean_difference": -0.0567, "mean_absolute_difference_as_percent_of_the_mean_size": 6.3, "mean_absolute_difference_in_changes_between_members_as_percent_of_their_mean_size": 6.1}, "r²SCAN-D4 against ωB97M-V": {"on_each_member's_sign": {"agree": 3, "disagree": 0}, "on_each_pair's_order": {"agree": 3, "disagree": 0}, "mean_difference": 0.0533, "mean_absolute_difference_as_percent_of_the_mean_size": 10.7, "mean_absolute_difference_in_changes_between_members_as_percent_of_their_mean_size": 12.7}, "B2GP-PLYP-D3(BJ) against ωB97M-V": {"on_each_member's_sign": {"agree": 3, "disagree": 0}, "on_each_pair's_order": {"agree": 3, "disagree": 0}, "mean_difference": -0.0267, "mean_absolute_difference_as_percent_of_the_mean_size": 5.3, "mean_absolute_difference_in_changes_between_members_as_percent_of_their_mean_size": 5.7}, "CCSD(T) against ωB97M-V": {"on_each_member's_sign": {"agree": 2, "disagree": 0}, "on_each_pair's_order": {"agree": 1, "disagree": 0}, "mean_difference": 0.0, "mean_absolute_difference_as_percent_of_the_mean_size": 1.8, "mean_absolute_difference_in_changes_between_members_as_percent_of_their_mean_size": 1.8}}}, {"quantity": "the threshold at 0 K of dissociative ionisation, in eV", "methods_and_checks": ["A threshold is the least energy that an electron has to bring for the parts at rest, with no barrier or resonance calculated, and a negative one means that the step gives out energy. Single points in PySCF, in a triple-zeta basis with diffuse functions (quadruple zeta for CCSD(T)), on ωB97X-D3(BJ) structures, with a shared spin–orbit shift and, unless the value is vertical, zero-point energy. A member may never have been made. Each ion has the lowest form that any start reached. Other isomers weren't searched for, and may lie lower. The check that follows covers only the members that are marked as within it. On 16 measured thresholds of dissociative ionisation (of halomethanes, three hydrides and three carbonyls), ωB97M-V is off by a mean of 0.25 eV (2.1%), which passes the limit of 3% that was set beforehand, as do its trends."], "members": [{"member": "e⁻ + In(O2CH) → In⁺ + O2CH + 2 e⁻", "ωB97M-V": 10.27, "PBE0-D3(BJ)": 10.12, "r²SCAN-D4": 10.16, "B2GP-PLYP-D3(BJ)": 10.39, "CCSD(T)": 10.36}, {"member": "e⁻ + In(O2CH)2 → In(O2CH)⁺ + O2CH + 2 e⁻", "ωB97M-V": 11.32, "PBE0-D3(BJ)": 11.07, "r²SCAN-D4": 11.06, "B2GP-PLYP-D3(BJ)": 11.4, "CCSD(T)": 11.43}, {"member": "e⁻ + In(O2CH)3 → In(O2CH)2⁺ + O2CH + 2 e⁻", "ωB97M-V": 11.66, "PBE0-D3(BJ)": 11.41, "r²SCAN-D4": 11.41, "B2GP-PLYP-D3(BJ)": 11.78}], "agreement": {"margin": 0.05, "all methods": {"on_each_member's_sign": {"agree": 3, "disagree": 0}, "on_each_pair's_order": {"agree": 3, "disagree": 0}}, "PBE0-D3(BJ) against ωB97M-V": {"on_each_member's_sign": {"agree": 3, "disagree": 0}, "on_each_pair's_order": {"agree": 3, "disagree": 0}, "mean_difference": -0.217, "mean_absolute_difference_as_percent_of_the_mean_size": 2.0, "mean_absolute_difference_in_changes_between_members_as_percent_of_their_mean_size": 7.2}, "r²SCAN-D4 against ωB97M-V": {"on_each_member's_sign": {"agree": 3, "disagree": 0}, "on_each_pair's_order": {"agree": 3, "disagree": 0}, "mean_difference": -0.207, "mean_absolute_difference_as_percent_of_the_mean_size": 1.9, "mean_absolute_difference_in_changes_between_members_as_percent_of_their_mean_size": 10.8}, "B2GP-PLYP-D3(BJ) against ωB97M-V": {"on_each_member's_sign": {"agree": 3, "disagree": 0}, "on_each_pair's_order": {"agree": 3, "disagree": 0}, "mean_difference": 0.107, "mean_absolute_difference_as_percent_of_the_mean_size": 1.0, "mean_absolute_difference_in_changes_between_members_as_percent_of_their_mean_size": 2.9}, "CCSD(T) against ωB97M-V": {"on_each_member's_sign": {"agree": 2, "disagree": 0}, "on_each_pair's_order": {"agree": 1, "disagree": 0}, "mean_difference": 0.1, "mean_absolute_difference_as_percent_of_the_mean_size": 0.9, "mean_absolute_difference_in_changes_between_members_as_percent_of_their_mean_size": 1.9}}}, {"quantity": "the threshold at 0 K of dissociative attachment, with the electron on what remains, in eV", "methods_and_checks": ["A threshold is the least energy that an electron has to bring for the parts at rest, with no barrier or resonance calculated, and a negative one means that the step gives out energy. Single points in PySCF, in a triple-zeta basis with diffuse functions (quadruple zeta for CCSD(T)), on ωB97X-D3(BJ) structures, with a shared spin–orbit shift and, unless the value is vertical, zero-point energy. A member may never have been made. Each ion has the lowest form that any start reached. Other isomers weren't searched for, and may lie lower. Thresholds of attachment aren't checked against measurements."], "members": [{"member": "e⁻ + In(O2CH) → In⁻ + O2CH", "note": "One determinant may give only part of the spin–orbit lowering of the free In⁻, so thresholds that produce it may be too high.", "ωB97M-V": 4.27, "PBE0-D3(BJ)": 3.92, "r²SCAN-D4": 3.79, "B2GP-PLYP-D3(BJ)": 4.43, "CCSD(T)": 4.31}, {"member": "e⁻ + In(O2CH)2 → In(O2CH)⁻ + O2CH", "ωB97M-V": 1.94, "PBE0-D3(BJ)": 1.69, "r²SCAN-D4": 1.71, "B2GP-PLYP-D3(BJ)": 1.97, "CCSD(T)": 2.0}, {"member": "e⁻ + In(O2CH)3 → In(O2CH)2⁻ + O2CH", "ωB97M-V": 1.36, "PBE0-D3(BJ)": 1.12, "r²SCAN-D4": 1.12, "B2GP-PLYP-D3(BJ)": 1.37}], "agreement": {"margin": 0.05, "all methods": {"on_each_member's_sign": {"agree": 3, "disagree": 0}, "on_each_pair's_order": {"agree": 3, "disagree": 0}}, "PBE0-D3(BJ) against ωB97M-V": {"on_each_member's_sign": {"agree": 3, "disagree": 0}, "on_each_pair's_order": {"agree": 3, "disagree": 0}, "mean_difference": -0.28, "mean_absolute_difference_as_percent_of_the_mean_size": 11.1, "mean_absolute_difference_in_changes_between_members_as_percent_of_their_mean_size": 3.8}, "r²SCAN-D4 against ωB97M-V": {"on_each_member's_sign": {"agree": 3, "disagree": 0}, "on_each_pair's_order": {"agree": 3, "disagree": 0}, "mean_difference": -0.317, "mean_absolute_difference_as_percent_of_the_mean_size": 12.5, "mean_absolute_difference_in_changes_between_members_as_percent_of_their_mean_size": 8.6}, "B2GP-PLYP-D3(BJ) against ωB97M-V": {"on_each_member's_sign": {"agree": 3, "disagree": 0}, "on_each_pair's_order": {"agree": 3, "disagree": 0}, "mean_difference": 0.0667, "mean_absolute_difference_as_percent_of_the_mean_size": 2.6, "mean_absolute_difference_in_changes_between_members_as_percent_of_their_mean_size": 5.2}, "CCSD(T) against ωB97M-V": {"on_each_member's_sign": {"agree": 2, "disagree": 0}, "on_each_pair's_order": {"agree": 1, "disagree": 0}, "mean_difference": 0.05, "mean_absolute_difference_as_percent_of_the_mean_size": 1.6, "mean_absolute_difference_in_changes_between_members_as_percent_of_their_mean_size": 0.9}}}]}